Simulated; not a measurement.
{"formula": "TiTa2NbC4", "space_group": "P2/m", "property": "relaxed structure and formation energy", "method": {"name": "r²SCAN", "program": "dft", "known_error": "On alloys and other crystals with few anions or none in our tests, it missed measured formation enthalpies by 0.05 eV per atom and volumes by 1.5% on average. Its competing phases and elements may have used any of our builds. Put on one zero, their energies agreed within 0.13 meV per atom in nine of ten, but about one magnetic run in fifty ended in another state."}, "notes": ["A learned potential took the relaxation's first steps, and DFT finished it. No distortion of lower symmetry was looked for, except any that an order of spins or orbitals brings, so the crystal may be unstable against one.", "The values with spin–orbit coupling rest on a further run, with no atom moved. All the others leave it out.", "The hull is built from a list of measured and predicted phases of these elements, in the same method. Most of those were relaxed by a learned potential and then loosely by DFT, which in a few left the potential's cell as it was.", "In our tests the cohesive energies of 22 transition metals missed by 0.4 eV per atom on average, and a compound carries its elements' errors in proportion.", "The states at the Fermi level are averaged over about 0.1 eV.", "A label such as Ta1 counts that element's sites, in the structure's order.", "Our list of phases has no other structure of this formula, so none was compared."], "values": {"formation_energy_eV_per_atom": -0.787, "energy_above_hull_meV_per_atom": 10, "cohesive_energy_eV_per_atom": 7.97, "band_gap_eV": 0.0, "states_at_fermi_level_per_eV_per_atom": 0.32, "unenhanced_sommerfeld_coefficient_mJ_per_K2_per_mol_of_atoms": 0.75, "density_g_per_cm3": 10.46, "volume_Å3_per_atom": 10.92, "magnetic_order": "none", "formation_energy_with_spin_orbit_eV_per_atom": -0.783, "band_gap_with_spin_orbit_eV": 0.0, "states_at_fermi_level_with_spin_orbit_per_eV_per_atom": 0.32, "dimensions_of_bonding": 3, "is_polar": false, "nearest_neighbours_Å": {"Ta–C": 2.21, "Ti–C": 2.21, "Nb–C": 2.23}, "neighbours": {"Ti": "6 C at 2.21 Å, 6 Ta at 3.14 Å, 2 Ti at 3.14 Å and 4 Nb at 3.14 Å [TiC₆ octahedron]", "Ta1": "6 C at 2.21 Å, 4 Ti at 3.14 Å, 6 Ta at 3.14 Å and 2 Nb at 3.14 Å [TaC₆ octahedron]", "Ta2": "6 C at 2.23 Å, 4 Nb at 3.14 Å, 6 Ta at 3.14 Å and 2 Ti at 3.14 Å [TaC₆ octahedron]", "Nb": "6 C at 2.23 Å, 6 Ta at 3.14 Å, 2 Nb at 3.14 Å and 4 Ti at 3.14 Å [NbC₆ octahedron]", "C1": "1 Ti at 2.21 Å, 3 Ta (2 at 2.21 and 1 at 2.23 Å) and 2 Nb at 2.23 Å", "C2": "3 Ta (1 at 2.21 and 2 at 2.23 Å), 2 Ti at 2.21 Å and 1 Nb at 2.23 Å"}, "lowest_mixture_of_other_formulas": [{"formula": "TiTa2C3", "space_group": "Immm", "share_of_atoms": 0.75, "formation_energy_eV_per_atom": -0.848, "structure_is_from": "Alexandria"}, {"formula": "Nb6C5", "space_group": "C2/m", "share_of_atoms": 0.229, "formation_energy_eV_per_atom": -0.699, "structure_is_from": "the Materials Project"}, {"formula": "C", "share_of_atoms": 0.021}], "energy_above_that_mixture_meV_per_atom": 10}, "structure": {"cell": {"a": 5.431, "b": 3.137, "c": 5.437, "beta": 109.4}, "sites": [["Ti", "1a", 0, 0, 0], ["Ta", "1e", 0.5, 0.5, 0], ["Ta", "1g", 0.5, 0, 0.5], ["Nb", "1f", 0, 0.5, 0.5], ["C", "2m", 0.2513, 0, 0.7537], ["C", "2n", 0.2493, 0.5, 0.2469]], "relaxed_in": "r²SCAN", "before_relaxation": {"source": "a calculated one from the Alexandria database", "space_group": "P2/m", "cell": {"a": 5.457, "b": 3.153, "c": 5.464, "beta": 109.76}, "sites": [["Ti", "1a", 0, 0, 0], ["Ta", "1e", 0.5, 0.5, 0], ["Ta", "1g", 0.5, 0, 0.5], ["Nb", "1f", 0, 0.5, 0.5], ["C", "2m", 0.2518, 0, 0.7544], ["C", "2n", 0.249, 0.5, 0.2461]]}}, "notes_on_the_results": {"notes": ["Through its 6 C, Ti shares edges with 2 Ti, 6 Ta and 4 Nb, and corners with 6 Ta. Through its 6 C, Ta1 shares edges with 4 Ti, 6 Ta and 2 Nb, and corners with 6 Nb. Through its 6 C, Ta2 shares edges with 2 Ti, 6 Ta and 4 Nb, and corners with 6 Ti. Through its 6 C, Nb shares edges with 4 Ti, 6 Ta and 2 Nb, and corners with 6 Ta.", "The formation energy is relative to ω-Ti (lower in r²SCAN than its usual form), bcc Ta, bcc Nb and graphite.", "No lower state came from starting with parallel or opposed spins."]}, "run_times": {"relaxation_and_ground_state": ["The learned potential PET-MAD, first guess at the structure, which DFT may not use (8 atoms): 13 s on 4 vCPUs (AMD EPYC).", "r²SCAN single point, 7 runs (8 atoms): from 7 s (384 k-points, light settings) to 17 s (384 k-points, spin-polarised, light settings) on 4 vCPUs (AMD EPYC), summing to 81 s.", "r²SCAN single point, 6 runs: from 6 s (8 atoms, 960 k-points) to 14 s (16 atoms, 210 k-points, spin-polarised, light settings) on 16 vCPUs (AMD EPYC), summing to 63 s.", "r²SCAN relaxation, 2 runs (8 atoms): 9 s (420 k-points, 5 steps) and 11 s (960 k-points, 4 steps) on 16 vCPUs (AMD EPYC).", "r²SCAN single point with band energies (8 atoms, 490 k-points, bands at 694 k-points): 10 s on 16 vCPUs (AMD EPYC).", "r²SCAN single point with density of states (8 atoms, 250 k-points, 2,000-point k-mesh for the density of states): 8 s on 16 vCPUs (AMD EPYC).", "r²SCAN+SOC single point with density of states (8 atoms, 250 k-points, 2,000-point k-mesh for the density of states): 28 s on 16 vCPUs (AMD EPYC).", "Together these used 41 vCPU-minutes."]}}